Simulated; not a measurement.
{"formula": "La7Pd5In6Ge3", "space_group": "P-6", "property": "relaxed structure and formation energy", "method": {"name": "r²SCAN", "program": "dft", "known_error": "On alloys and other crystals with few anions or none in our tests, it missed measured formation enthalpies by 0.05 eV per atom and volumes by 1.5% on average. Its competing phases and elements may have used any of our builds. Put on one zero, their energies agreed within 0.13 meV per atom in nine of ten, but about one magnetic run in fifty ended in another state."}, "notes": ["A learned potential took the relaxation's first steps, and DFT finished it. No distortion of lower symmetry was looked for, except any that an order of spins or orbitals brings, so the crystal may be unstable against one.", "The hull is built from a list of measured and predicted phases of these elements, in the same method. Most of those were relaxed by a learned potential and then loosely by DFT, which in a few left the potential's cell as it was.", "In our tests the cohesive energies of 22 transition metals missed by 0.4 eV per atom on average, and a compound carries its elements' errors in proportion.", "The states at the Fermi level are averaged over about 0.1 eV.", "A label such as La1 counts that element's sites, in the structure's order.", "Our list of phases has no other structure of this formula, so none was compared."], "values": {"formation_energy_eV_per_atom": -0.9, "energy_above_hull_meV_per_atom": 0, "cohesive_energy_eV_per_atom": 4.43, "band_gap_eV": 0.0, "states_at_fermi_level_per_eV_per_atom": 0.55, "unenhanced_sommerfeld_coefficient_mJ_per_K2_per_mol_of_atoms": 1.29, "density_g_per_cm3": 7.72, "volume_Å3_per_atom": 24.68, "magnetic_order": "none", "dimensions_of_bonding": 3, "is_polar": false, "nearest_neighbours_Å": {"Pd–Ge": 2.55, "Pd–In": 2.79, "La–Pd": 3.07, "La–Ge": 3.16}, "neighbours": {"La1": "6 Ge at 3.30 Å and 6 Pd at 3.38 Å", "La2": "3 Pd (2 at 3.15 and 1 at 3.22 Å), 2 Ge at 3.16 Å, 6 In (2 at 3.44, 2 at 3.48 and 2 at 3.58 Å) and 4 La at 4.04 to 4.17 Å", "La3": "3 Pd (2 at 3.07 and 1 at 3.22 Å), 2 Ge at 3.18 Å, 6 In (4 at 3.49 and 2 at 3.56 Å) and 4 La at 4.04 to 4.17 Å", "Pd1 and Pd2": "6 In at 2.84 to 2.85 Å and 3 La at 3.22 Å", "Pd3": "2 Ge at 2.55 and 2.56 Å, 1 In at 2.79 Å and 6 La (2 at 3.07, 2 at 3.15 and 2 at 3.38 Å)", "In1": "2 Pd at 2.85 Å, 1 Ge at 2.93 Å, 2 In at 3.24 Å and 6 La (2 at 3.48, 2 at 3.49 and 2 at 3.58 Å)", "In2": "3 Pd (1 at 2.79 and 2 at 2.84 Å), 2 In at 3.22 Å and 6 La (2 at 3.44, 2 at 3.49 and 2 at 3.56 Å)", "Ge": "2 Pd at 2.55 and 2.56 Å (124° apart), 1 In at 2.93 Å and 6 La (2 at 3.16, 2 at 3.18 and 2 at 3.30 Å)"}, "lowest_mixture_of_other_formulas": [{"formula": "LaPdGe", "space_group": "Pnma", "share_of_atoms": 0.429, "formation_energy_eV_per_atom": -1.019, "structure_is_by_analogy": true}, {"formula": "La3PdIn5", "space_group": "P-62m", "share_of_atoms": 0.429, "formation_energy_eV_per_atom": -0.748, "structure_is_by_analogy": true}, {"formula": "LaPdIn", "space_group": "P-62m", "share_of_atoms": 0.143, "formation_energy_eV_per_atom": -0.886, "structure_is_from": "OQMD"}], "energy_above_that_mixture_meV_per_atom": -17}, "structure": {"cell": {"a": 11.805, "c": 4.295}, "sites": [["La", "1a", 0, 0, 0], ["La", "3j", 0.0739, 0.3816, 0], ["La", "3j", 0.3793, 0.3004, 0], ["Pd", "1c", "1/3", "2/3", 0], ["Pd", "1e", "2/3", "1/3", 0], ["Pd", "3k", 0.2509, 0.0866, 0.5], ["In", "3k", 0.1654, 0.6459, 0.5], ["In", "3k", 0.5175, 0.169, 0.5], ["Ge", "3k", 0.0838, 0.8426, 0.5]], "relaxed_in": "r²SCAN", "before_relaxation": {"source": "a guess, made by putting other elements into another crystal's structure, and relaxing or resizing it with learned potentials", "space_group": "P-6", "cell": {"a": 11.762, "c": 4.31}, "sites": [["La", "1a", 0, 0, 0], ["La", "3j", 0.0731, 0.3824, 0], ["La", "3j", 0.3806, 0.3024, 0], ["Pd", "1c", "1/3", "2/3", 0], ["Pd", "1e", "2/3", "1/3", 0], ["Pd", "3k", 0.2514, 0.0883, 0.5], ["In", "3k", 0.1677, 0.649, 0.5], ["In", "3k", 0.5192, 0.1705, 0.5], ["Ge", "3k", 0.085, 0.8432, 0.5]]}}, "notes_on_the_results": {"notes": ["The formation energy is relative to double hcp La, fcc Pd (ferromagnetic in r²SCAN, unlike the real metal; the moments lower that metal by about 10 meV per Pd atom), tetragonal In and diamond Ge.", "The relaxed crystal is itself among the listed phases, one built by analogy with a form of Pr₇Ni₅In₆Ge₃.", "No lower state came from starting with parallel or opposed spins."]}, "run_times": {"relaxation_and_ground_state": ["The learned potential PET-MAD, first guess at the structure, which DFT may not use (21 atoms): 15 s on 4 vCPUs (AMD EPYC).", "r²SCAN single point, 2 runs (21 atoms): 58 s (72 k-points, light settings) and 1.7 min (24 k-points, spin-polarised) on 4 vCPUs (Intel Xeon).", "r²SCAN single point, 10 runs: from 15 s (21 atoms, 128 k-points, light settings) to 1.8 min (42 atoms, 64 k-points, spin-polarised, light settings) on 16 vCPUs, summing to 7.3 min.", "r²SCAN relaxation (21 atoms, 144 k-points, 6 steps): 65 s on 16 vCPUs (Intel Xeon).", "r²SCAN single point with band energies (21 atoms, 144 k-points, bands at 78 k-points): 2.5 min on 16 vCPUs (Intel Xeon).", "Together these used 3.1 vCPU-hours."]}}